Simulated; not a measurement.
{"formula": "Ca6Sn2P", "space_group": "P-62m", "property": "Bader charges", "method": {"name": "r²SCAN, with Bader's analysis of the density", "program": "our DFT code", "known_error": "In our tests on over 100 crystals, our DFT code's and VASP's mean charges of an element differed by 0.01 e in the median, and by about 0.3 e at most, in perchlorates, where our DFT code's match a calculation with all the electrons."}, "notes": ["A Bader charge is not an oxidation state: in a salt it's usually smaller, and in an alloy it also counts how the atoms share the space.", "Our own script averages the atoms' charges, and gives any maximum of the density on a bond between two like atoms of a non-metal or metalloid to those atoms.", "Electrons between the atoms, as in an electride, count as an atom's unless the density has a maximum there.", "The values leave out spin–orbit coupling."], "caution": "The crystal's structure or ground state is in some doubt; see the notes after the results.", "structure": {"cell": {"a": 8.281, "c": 4.507}, "sites": [["Ca", "3f", 0.2482, 0, 0], ["Ca", "3g", 0.5901, 0, 0.5], ["Sn", "2c", "1/3", "2/3", 0], ["P", "1b", 0, 0, 0.5]], "relaxed_in": "r²SCAN", "starting_structure": "a calculated one from the Alexandria database"}, "values": {"mean_charges_e": {"Ca": 1.28, "Sn": -2.65, "P": -2.35}, "mean_basin_volumes_Å3": {"Ca": 17.2, "Sn": 59.3, "P": 46.0}}, "ground_state": {"method": "r²SCAN", "program": "our DFT code", "energy_above_hull_meV_per_atom": 109, "magnetic_order": "ferromagnetic"}, "notes_on_the_results": {"notes": ["The remaining notes are on the crystal's structure and ground state.", "DFT often gives a metal weak moments that the real one lacks, so this one's may not be real."]}, "run_times": {"this_property": ["Our DFT code, r²SCAN single point with Bader charges (9 atoms, 396 k-points, spin-polarised): 1.9 min on 4 vCPUs (Intel Xeon)."]}}